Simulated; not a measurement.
{"formula": "ZnS", "space_group": "P6_3mc", "property": "shifts of the vibrations at Γ with pressure", "method": {"name": "harmonic modes at Γ, from force constants by perturbation theory in r²SCAN, in cells with 2% less and more volume, with the shape and atoms relaxed", "program": "The DFT code, with our own scripts for the modes and their slopes", "known_error": "In our tests on 14 insulators without moments, half of 62 measured slopes, all under 10 cm⁻¹ per GPa, were met within 0.4, and nine in ten within 1.1."}, "notes": ["A Grüneisen parameter is −d ln ν/d ln V, and a slope is that times the frequency over the bulk modulus, both at zero pressure and 0 K.", "Under 50 cm⁻¹ neither a Grüneisen parameter nor a slope counts as a value, since a small error in the forces can change them much.", "In our tests, two codes' Grüneisen parameters differed by up to 0.15 for lines above 170 cm⁻¹, and mostly by up to 0.4 for those from 90 to 150, and none under 90 was compared. For a line near 90 cm⁻¹ that pressure softens fast, they were −5.9 and −4.4.", "Polar modes are taken at their transverse frequencies.", "The remaining notes are on the crystal's structure and ground state.", "The gap in r²SCAN is typically 20 to 30% too narrow, by our tests."], "values": {"highest_mode_slope_cm-1_per_GPa": 4.8, "highest_mode_gruneisen_parameter": 1.11, "least_gruneisen_parameter_of_modes_from_50_cm-1": -1.1, "modes": [{"frequency_cm-1": 28, "symmetry": "E2", "allowed_in": "Raman", "gruneisen_parameter": null, "slope_cm-1_per_GPa": null, "kinetic_energy_and_motion": "Zn 68%, S 32%"}, {"frequency_cm-1": 28, "symmetry": "E2", "allowed_in": "Raman", "gruneisen_parameter": null, "slope_cm-1_per_GPa": null, "kinetic_energy_and_motion": "Zn 68%, S 32%"}, {"frequency_cm-1": 50, "symmetry": "E1", "allowed_in": "Raman and infrared", "gruneisen_parameter": null, "slope_cm-1_per_GPa": null, "kinetic_energy_and_motion": "Zn 71%, S 29%"}, {"frequency_cm-1": 50, "symmetry": "E1", "allowed_in": "Raman and infrared", "gruneisen_parameter": null, "slope_cm-1_per_GPa": null, "kinetic_energy_and_motion": "Zn 71%, S 29%"}, {"frequency_cm-1": 62, "symmetry": "B1", "allowed_in": "neither Raman nor infrared", "gruneisen_parameter": 1.2, "slope_cm-1_per_GPa": 0.9, "kinetic_energy_and_motion": "Zn 69%, S 31%"}, {"frequency_cm-1": 63, "symmetry": "B1", "allowed_in": "neither Raman nor infrared", "gruneisen_parameter": 1.2, "slope_cm-1_per_GPa": 1.0, "kinetic_energy_and_motion": "Zn 69%, S 31%"}, {"frequency_cm-1": 63, "symmetry": "E2", "allowed_in": "Raman", "gruneisen_parameter": -0.8, "slope_cm-1_per_GPa": -0.6, "kinetic_energy_and_motion": "Zn 73%, S 27%"}, {"frequency_cm-1": 64, "symmetry": "E2", "allowed_in": "Raman", "gruneisen_parameter": -0.7, "slope_cm-1_per_GPa": -0.6, "kinetic_energy_and_motion": "Zn 73%, S 27%"}, {"frequency_cm-1": 70, "symmetry": "E1", "allowed_in": "Raman and infrared", "gruneisen_parameter": -1.0, "slope_cm-1_per_GPa": -0.9, "kinetic_energy_and_motion": "Zn 75%, S 25%"}, {"frequency_cm-1": 70, "symmetry": "E1", "allowed_in": "Raman and infrared", "gruneisen_parameter": -0.9, "slope_cm-1_per_GPa": -0.8, "kinetic_energy_and_motion": "Zn 75%, S 25%"}, {"frequency_cm-1": 72, "symmetry": "E2", "allowed_in": "Raman", "gruneisen_parameter": -1.1, "slope_cm-1_per_GPa": -1.0, "kinetic_energy_and_motion": "Zn 76%, S 24%"}, {"frequency_cm-1": 118, "symmetry": "A1", "allowed_in": "Raman and infrared", "gruneisen_parameter": 1.1, "slope_cm-1_per_GPa": 1.7, "kinetic_energy_and_motion": "Zn 75%, S 25%"}, {"frequency_cm-1": 119, "symmetry": "A1", "allowed_in": "Raman and infrared", "gruneisen_parameter": 1.1, "slope_cm-1_per_GPa": 1.7, "kinetic_energy_and_motion": "Zn 75%, S 25%"}, {"frequency_cm-1": 161, "symmetry": "B1", "allowed_in": "neither Raman nor infrared", "gruneisen_parameter": 1.0, "slope_cm-1_per_GPa": 2.1, "kinetic_energy_and_motion": "Zn 84%, S 16%"}, {"frequency_cm-1": 162, "symmetry": "B1", "allowed_in": "neither Raman nor infrared", "gruneisen_parameter": 1.0, "slope_cm-1_per_GPa": 2.1, "kinetic_energy_and_motion": "Zn 84%, S 16%"}, {"frequency_cm-1": 187, "symmetry": "A1", "allowed_in": "Raman and infrared", "gruneisen_parameter": 0.93, "slope_cm-1_per_GPa": 2.2, "kinetic_energy_and_motion": "Zn 93%"}, {"frequency_cm-1": 188, "symmetry": "A1", "allowed_in": "Raman and infrared", "gruneisen_parameter": 0.92, "slope_cm-1_per_GPa": 2.2, "kinetic_energy_and_motion": "Zn 93%"}, {"frequency_cm-1": 196, "symmetry": "B1", "allowed_in": "neither Raman nor infrared", "gruneisen_parameter": 0.88, "slope_cm-1_per_GPa": 2.2, "kinetic_energy_and_motion": "Zn 97%"}, {"frequency_cm-1": 273, "symmetry": "A1", "allowed_in": "Raman and infrared", "gruneisen_parameter": 1.81, "slope_cm-1_per_GPa": 6.3, "kinetic_energy_and_motion": "S 67%, Zn 33%; stretches Zn–S"}, {"frequency_cm-1": 273, "symmetry": "E1", "allowed_in": "Raman and infrared", "gruneisen_parameter": 1.77, "slope_cm-1_per_GPa": 6.2, "kinetic_energy_and_motion": "S 67%, Zn 33%; stretches Zn–S"}, {"frequency_cm-1": 274, "symmetry": "E2", "allowed_in": "Raman", "gruneisen_parameter": 1.79, "slope_cm-1_per_GPa": 6.2, "kinetic_energy_and_motion": "S 68%, Zn 32%; stretches Zn–S"}, {"frequency_cm-1": 275, "symmetry": "E2", "allowed_in": "Raman", "gruneisen_parameter": 1.77, "slope_cm-1_per_GPa": 6.2, "kinetic_energy_and_motion": "S 68%, Zn 32%; stretches Zn–S"}, {"frequency_cm-1": 277, "symmetry": "E1", "allowed_in": "Raman and infrared", "gruneisen_parameter": 1.81, "slope_cm-1_per_GPa": 6.4, "kinetic_energy_and_motion": "S 71%, Zn 29%; stretches Zn–S"}, {"frequency_cm-1": 279, "symmetry": "E1", "allowed_in": "Raman and infrared", "gruneisen_parameter": 1.79, "slope_cm-1_per_GPa": 6.4, "kinetic_energy_and_motion": "S 71%, Zn 29%; stretches Zn–S"}, {"frequency_cm-1": 281, "symmetry": "E2", "allowed_in": "Raman", "gruneisen_parameter": 1.82, "slope_cm-1_per_GPa": 6.5, "kinetic_energy_and_motion": "S 73%, Zn 27%; stretches Zn–S"}, {"frequency_cm-1": 284, "symmetry": "E2", "allowed_in": "Raman", "gruneisen_parameter": 1.81, "slope_cm-1_per_GPa": 6.5, "kinetic_energy_and_motion": "S 74%, Zn 26%; stretches Zn–S"}, {"frequency_cm-1": 285, "symmetry": "E1", "allowed_in": "Raman and infrared", "gruneisen_parameter": 1.82, "slope_cm-1_per_GPa": 6.6, "kinetic_energy_and_motion": "S 75%, Zn 25%; stretches Zn–S"}, {"frequency_cm-1": 287, "symmetry": "E1", "allowed_in": "Raman and infrared", "gruneisen_parameter": 1.82, "slope_cm-1_per_GPa": 6.7, "kinetic_energy_and_motion": "S 75%, Zn 25%; stretches Zn–S"}, {"frequency_cm-1": 288, "symmetry": "E2", "allowed_in": "Raman", "gruneisen_parameter": 1.82, "slope_cm-1_per_GPa": 6.7, "kinetic_energy_and_motion": "S 75%, Zn 25%; stretches Zn–S"}, {"frequency_cm-1": 338, "symmetry": "A1", "allowed_in": "Raman and infrared", "gruneisen_parameter": 1.33, "slope_cm-1_per_GPa": 5.7, "kinetic_energy_and_motion": "S 93%; stretches Zn–S"}, {"frequency_cm-1": 338, "symmetry": "B1", "allowed_in": "neither Raman nor infrared", "gruneisen_parameter": 1.35, "slope_cm-1_per_GPa": 5.8, "kinetic_energy_and_motion": "S 96%; stretches Zn–S"}, {"frequency_cm-1": 338, "symmetry": "A1", "allowed_in": "Raman and infrared", "gruneisen_parameter": 1.32, "slope_cm-1_per_GPa": 5.7, "kinetic_energy_and_motion": "S 92%; stretches Zn–S"}, {"frequency_cm-1": 338, "symmetry": "B1", "allowed_in": "neither Raman nor infrared", "gruneisen_parameter": 1.24, "slope_cm-1_per_GPa": 5.3, "kinetic_energy_and_motion": "S 84%, Zn 16%; stretches Zn–S"}, {"frequency_cm-1": 339, "symmetry": "B1", "allowed_in": "neither Raman nor infrared", "gruneisen_parameter": 1.25, "slope_cm-1_per_GPa": 5.4, "kinetic_energy_and_motion": "S 85%, Zn 15%; stretches Zn–S"}, {"frequency_cm-1": 340, "symmetry": "A1", "allowed_in": "Raman and infrared", "gruneisen_parameter": 1.16, "slope_cm-1_per_GPa": 5.0, "kinetic_energy_and_motion": "S 75%, Zn 25%; stretches Zn–S"}, {"frequency_cm-1": 340, "symmetry": "A1", "allowed_in": "Raman and infrared", "gruneisen_parameter": 1.17, "slope_cm-1_per_GPa": 5.1, "kinetic_energy_and_motion": "S 76%, Zn 24%; stretches Zn–S"}, {"frequency_cm-1": 342, "symmetry": "B1", "allowed_in": "neither Raman nor infrared", "gruneisen_parameter": 1.1, "slope_cm-1_per_GPa": 4.8, "kinetic_energy_and_motion": "S 69%, Zn 31%; stretches Zn–S"}, {"frequency_cm-1": 342, "symmetry": "B1", "allowed_in": "neither Raman nor infrared", "gruneisen_parameter": 1.11, "slope_cm-1_per_GPa": 4.8, "kinetic_energy_and_motion": "S 70%, Zn 30%; stretches Zn–S"}], "bulk_modulus_GPa": 78, "percent_change_of_axes_for_1_percent_of_volume": {"a": 0.34, "c": 0.32}}, "measured": ["Measured on ZnS (sphalerite, F-43m): bulk modulus 75.2 GPa (isotropic polycrystal average).", "Measured on ZnS (zincblende, F-43m): bulk modulus 76.9 GPa (experimental value quoted from literature).", "Measured on ZnS (zincblende, F-43m): bulk modulus 77 GPa (low-temperature limit)."], "structure": {"cell": {"a": 3.811, "c": 31.137}, "sites": [["Zn", "2a", 0, 0, 0], ["Zn", "2a", 0, 0, 0.2002], ["Zn", "2b", "1/3", "2/3", 0.1001], ["Zn", "2b", "1/3", "2/3", 0.4001], ["Zn", "2b", "1/3", "2/3", 0.8001], ["S", "2a", 0, 0, 0.0749], ["S", "2a", 0, 0, 0.2751], ["S", "2b", "1/3", "2/3", 0.1752], ["S", "2b", "1/3", "2/3", 0.475], ["S", "2b", "1/3", "2/3", 0.8751]], "relaxed_in": "r²SCAN", "starting_structure": "a measured one from the Crystallography Open Database"}, "ground_state": {"method": "r²SCAN", "program": "dft", "energy_above_hull_meV_per_atom": 0, "magnetic_order": "none"}, "notes_on_the_results": {"notes": ["A separate calculation of its harmonic spectrum, by frozen waves, found no imaginary mode at its own wavevectors."]}, "run_times": {"this_property": ["r²SCAN relaxation in a fixed cell, 5 runs (20 atoms, 200 k-points): from 15 s (1 step) to 69 s (4 steps) on 16 vCPUs, summing to 2.3 min.", "r²SCAN DFPT Γ-point phonons with their ground state, 3 runs (20 atoms, 49 k-points): 63 to 71 s each on 16 vCPUs (AMD EPYC), summing to 3.4 min.", "Together these used 91 vCPU-minutes."]}}